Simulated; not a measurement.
{"formula": "NaMoF4", "space_group": "P2_1/c", "property": "Bader charges", "method": {"name": "r²SCAN+U (U = 2.7 eV on Mo), with Bader's analysis of the density", "program": "our DFT code", "known_error": "In our tests on over 100 crystals, our DFT code's and VASP's mean charges of an element differed by 0.01 e in the median, and by about 0.3 e at most, in perchlorates, where our DFT code's match a calculation with all the electrons."}, "notes": ["A Bader charge is not an oxidation state: in a salt it's usually smaller, and in an alloy it also counts how the atoms share the space.", "Our own script averages the atoms' charges, and gives any maximum of the density on a bond between two like atoms of a non-metal or metalloid to those atoms.", "The remaining notes are on the crystal's structure and ground state.", "The gap in r²SCAN+U may be too narrow, but a U on Mo or W can also open a gap in a crystal that is really a metal.", "r²SCAN+U can choose the wrong magnetic order, or give one to a crystal that really has none."], "caution": "The crystal's structure or ground state is in some doubt; see the notes after the results.", "values": {"mean_charges_e": {"Na": 0.91, "Mo": 2.18, "F": -0.77}, "mean_basin_volumes_Å3": {"Na": 8.4, "Mo": 13.0, "F": 15.6}}, "structure": {"cell": {"a": 7.949, "b": 5.56, "c": 7.712, "beta": 99.43}, "sites": [["Na", "4e", 0.1533, 0.2412, 0.3565], ["Mo", "4e", 0.3293, 0.7453, 0.1938], ["F", "4e", 0.1051, 0.5762, 0.192], ["F", "4e", 0.2106, 0.0504, 0.1043], ["F", "4e", 0.3264, 0.6041, 0.9419], ["F", "4e", 0.4354, 0.0796, 0.805]], "relaxed_in": "r²SCAN+U (U = 2.7 eV on Mo)", "starting_structure": "a guess, made by putting other elements into another crystal's structure, and relaxing or resizing it with learned potentials"}, "ground_state": {"method": "r²SCAN+U", "program": "our DFT code", "energy_above_hull_meV_per_atom": 0, "magnetic_order": "antiferromagnetic"}, "notes_on_the_results": {"notes": ["The remaining notes are on the crystal's structure and ground state.", "The crystal's relaxation moved far from the starting structure."]}, "run_times": {"this_property": ["Our DFT code, r²SCAN+U single point with Bader charges (24 atoms, 120 k-points, spin-polarised): 96 s on 16 vCPUs (Intel Xeon)."]}}